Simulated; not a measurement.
{"formula": "In2TiO5", "space_group": "Cmcm", "property": "infrared spectrum", "method": {"name": "r²SCAN, from the harmonic vibrations at Γ and the Born charges", "program": "dft", "known_error": "In our tests of r²SCAN on 200 measured infrared and Raman lines of 41 crystals, half of the frequencies were within 1.6% and nine in ten within 7%, soft ones worst, but no intensity was compared with a measurement."}, "notes": ["By symmetry, the optical modes are 8Ag + 5B1g + 3B2g + 8B3g, seen in Raman spectra alone; 7B1u + 7B2u + 4B3u, seen in infrared spectra alone; and 3Au, seen in neither.", "Only a few kinds of bond are examined in naming a mode's motion, so it may also stretch others.", "The lines are at their harmonic, transverse frequencies. Stability away from Γ wasn't calculated. Intensities are areas, averaged over directions and for a mole of the formula as it's written. A relative one has the largest as 100, and is null where symmetry forbids the line. Brackets give the direction of the field that is absorbed. Only the main shares of the kinetic energy are given.", "The remaining notes are on the crystal's structure and ground state.", "In a wide-gap oxide of Ti, V, Nb, Ta, Mo or W, the gap in r²SCAN is typically 0 to 15% below the measured edge of absorption, by our tests."], "caution": "The crystal's structure or ground state is in some doubt; see the notes after the results.", "structure": {"cell": {"a": 3.903, "b": 10.607, "c": 10.314}, "sites": [["In", "8f", 0, 0.1411, 0.0684], ["Ti", "4c", 0, 0.829, 0.25], ["O", "4c", 0, 0.2719, 0.25], ["O", "8f", 0, 0.05, 0.6221], ["O", "8f", 0, 0.2974, 0.5892]], "relaxed_in": "r²SCAN", "starting_structure": "a calculated one from the Open Quantum Materials Database"}, "values": {"infrared_active_lines": 18, "strongest_line_cm-1": 389, "its_intensity_km_per_mol": 1455, "total_intensity_km_per_mol": 8743, "highest_polar_longitudinal_frequency_cm-1": 822, "lines": [{"frequency_cm-1": 90, "symmetry": "B1u (∥ c)", "relative_intensity": 0, "raman_active": false, "kinetic_energy": "In 74%, O 26%"}, {"frequency_cm-1": 93, "symmetry": "B1g", "relative_intensity": null, "raman_active": true, "kinetic_energy": "Ti 60%, In 21%, O 19%"}, {"frequency_cm-1": 100, "symmetry": "Au", "relative_intensity": null, "raman_active": false, "kinetic_energy": "In 90%"}, {"frequency_cm-1": 115, "symmetry": "B3g", "relative_intensity": null, "raman_active": true, "kinetic_energy": "In 93%"}, {"frequency_cm-1": 123, "symmetry": "Ag", "relative_intensity": null, "raman_active": true, "kinetic_energy": "In 48%, Ti 32%, O 19%"}, {"frequency_cm-1": 126, "symmetry": "B3u (∥ a)", "relative_intensity": 20, "raman_active": false, "kinetic_energy": "Ti 76%, In 18%"}, {"frequency_cm-1": 133, "symmetry": "B2g", "relative_intensity": null, "raman_active": true, "kinetic_energy": "In 65%, O 35%"}, {"frequency_cm-1": 139, "symmetry": "B1g", "relative_intensity": null, "raman_active": true, "kinetic_energy": "In 69%, Ti 18%"}, {"frequency_cm-1": 151, "symmetry": "B2u (∥ b)", "relative_intensity": 0, "raman_active": false, "kinetic_energy": "In 81%, O 18%"}, {"frequency_cm-1": 151, "symmetry": "Ag", "relative_intensity": null, "raman_active": true, "kinetic_energy": "In 98%"}, {"frequency_cm-1": 166, "symmetry": "B2g", "relative_intensity": null, "raman_active": true, "kinetic_energy": "O 71%, In 29%"}, {"frequency_cm-1": 177, "symmetry": "B1u (∥ c)", "relative_intensity": 72, "raman_active": false, "kinetic_energy": "O 77%, In 22%"}, {"frequency_cm-1": 201, "symmetry": "Au", "relative_intensity": null, "raman_active": false, "kinetic_energy": "O 98%"}, {"frequency_cm-1": 205, "symmetry": "B3g", "relative_intensity": null, "raman_active": true, "kinetic_energy": "In 81%"}, {"frequency_cm-1": 210, "symmetry": "B1g", "relative_intensity": null, "raman_active": true, "kinetic_energy": "O 78%, Ti 22%"}, {"frequency_cm-1": 236, "symmetry": "B3u (∥ a)", "relative_intensity": 44, "raman_active": false, "kinetic_energy": "O 84%"}, {"frequency_cm-1": 243, "symmetry": "B2u (∥ b)", "relative_intensity": 0, "raman_active": false, "kinetic_energy": "O 68%, Ti 20%"}, {"frequency_cm-1": 255, "symmetry": "B3g", "relative_intensity": null, "raman_active": true, "kinetic_energy": "Ti 47%, O 43%"}, {"frequency_cm-1": 267, "symmetry": "B1u (∥ c)", "relative_intensity": 23, "raman_active": false, "kinetic_energy": "O 56%, In 26%, Ti 18%"}, {"frequency_cm-1": 277, "symmetry": "Ag", "relative_intensity": null, "raman_active": true, "kinetic_energy": "O 49%, In 38%"}, {"frequency_cm-1": 277, "symmetry": "B2u (∥ b)", "relative_intensity": 14, "raman_active": false, "kinetic_energy": "O 52%, In 30%, Ti 18%"}, {"frequency_cm-1": 300, "symmetry": "B3g", "relative_intensity": null, "raman_active": true, "kinetic_energy": "O 91%"}, {"frequency_cm-1": 313, "symmetry": "Ag", "relative_intensity": null, "raman_active": true, "kinetic_energy": "O 91%"}, {"frequency_cm-1": 336, "symmetry": "B1u (∥ c)", "relative_intensity": 63, "raman_active": false, "kinetic_energy": "O 51%, Ti 41%", "motion": "stretches Ti–O"}, {"frequency_cm-1": 378, "symmetry": "Ag", "relative_intensity": null, "raman_active": true, "kinetic_energy": "O 81%, Ti 18%", "motion": "stretches Ti–O"}, {"frequency_cm-1": 383, "symmetry": "B3g", "relative_intensity": null, "raman_active": true, "kinetic_energy": "O 88%"}, {"frequency_cm-1": 387, "symmetry": "B1u (∥ c)", "relative_intensity": 0, "raman_active": false, "kinetic_energy": "O 92%"}, {"frequency_cm-1": 389, "symmetry": "B3u (∥ a)", "relative_intensity": 100, "raman_active": false, "kinetic_energy": "O 93%", "motion": "stretches Ti–O"}, {"frequency_cm-1": 394, "symmetry": "B1g", "relative_intensity": null, "raman_active": true, "kinetic_energy": "O 95%", "motion": "stretches Ti–O"}, {"frequency_cm-1": 399, "symmetry": "B2u (∥ b)", "relative_intensity": 40, "raman_active": false, "kinetic_energy": "O 94%", "motion": "stretches Ti–O"}, {"frequency_cm-1": 410, "symmetry": "B2u (∥ b)", "relative_intensity": 76, "raman_active": false, "kinetic_energy": "O 56%, Ti 42%"}, {"frequency_cm-1": 413, "symmetry": "B3g", "relative_intensity": null, "raman_active": true, "kinetic_energy": "O 98%", "motion": "stretches Ti–O"}, {"frequency_cm-1": 414, "symmetry": "Ag", "relative_intensity": null, "raman_active": true, "kinetic_energy": "O 66%, Ti 29%"}, {"frequency_cm-1": 470, "symmetry": "B1u (∥ c)", "relative_intensity": 12, "raman_active": false, "kinetic_energy": "O 87%"}, {"frequency_cm-1": 487, "symmetry": "B3g", "relative_intensity": null, "raman_active": true, "kinetic_energy": "O 82%, Ti 17%"}, {"frequency_cm-1": 501, "symmetry": "Ag", "relative_intensity": null, "raman_active": true, "kinetic_energy": "O 98%"}, {"frequency_cm-1": 535, "symmetry": "B2u (∥ b)", "relative_intensity": 0, "raman_active": false, "kinetic_energy": "O 95%"}, {"frequency_cm-1": 619, "symmetry": "B1u (∥ c)", "relative_intensity": 59, "raman_active": false, "kinetic_energy": "O 90%", "motion": "stretches Ti–O"}, {"frequency_cm-1": 639, "symmetry": "Au", "relative_intensity": null, "raman_active": false, "kinetic_energy": "O 92%"}, {"frequency_cm-1": 656, "symmetry": "B3u (∥ a)", "relative_intensity": 24, "raman_active": false, "kinetic_energy": "O 93%"}, {"frequency_cm-1": 679, "symmetry": "B2g", "relative_intensity": null, "raman_active": true, "kinetic_energy": "O 94%"}, {"frequency_cm-1": 691, "symmetry": "B1g", "relative_intensity": null, "raman_active": true, "kinetic_energy": "O 95%"}, {"frequency_cm-1": 733, "symmetry": "B2u (∥ b)", "relative_intensity": 54, "raman_active": false, "kinetic_energy": "O 94%", "motion": "stretches Ti–O"}, {"frequency_cm-1": 780, "symmetry": "Ag", "relative_intensity": null, "raman_active": true, "kinetic_energy": "O 94%", "motion": "stretches Ti–O"}, {"frequency_cm-1": 790, "symmetry": "B3g", "relative_intensity": null, "raman_active": true, "kinetic_energy": "O 81%, Ti 19%", "motion": "stretches Ti–O"}]}, "ground_state": {"method": "r²SCAN", "program": "dft", "energy_above_hull_meV_per_atom": 66, "magnetic_order": "none"}, "notes_on_the_results": {"notes": ["The Born charges, as means over directions and each element's atoms, are 3.43 for In, 5.26 for Ti and −2.42 for O. A line's dipole needn't follow from the mean Born charges, since their principal values run from −4.37 to −1.07 for O.", "The remaining notes are on the crystal's structure and ground state.", "Another structure of this formula, one from the Materials Project in space group Pnma, lies 65 meV per atom below the crystal."]}, "run_times": {"this_property": ["r²SCAN DFPT Γ-point phonons, permittivity and Born charges with their ground state (16 atoms, 48 k-points, further k-points of its own for the field's response): 31 s on 16 vCPUs (AMD EPYC)."]}}